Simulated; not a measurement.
{"formula": "Co2SnGe", "space_group": "P2_1/c", "property": "orbital make-up of the electronic states", "method": {"name": "r²SCAN, with Löwdin's projections of the states", "program": "our DFT code", "known_error": "In our tests on 61 crystals, our DFT code and VASP agreed within 0.05 eV on a centre and 1 point on a share nine times in ten, but another choice of orbitals often changes a share by 10 to 60% of itself, and typically moves a centre by 0.1 eV, or by 0.3 for an early metal's d and 0.7 for a metal's p."}, "notes": ["Our DFT code projects the states on free atoms' orbitals, made orthogonal by Löwdin's method, and our own script averages over energy, so counts and shares are approximate.", "A shell's centre is the mean energy of the middle 80% of its filled states, over all its element's atoms, and its marks are the means around their 10% and 90% points. Its count includes its share of the bonds, so a formally empty shell has one too.", "Energies are from the Fermi level, and states are counted down to −12 eV, or −17 for Sn 5s, Sn 5p, Ge 4s and Ge 4p. A shell may have gaps between its marks, so its centre is a mean and needn't be a level. Weight in a distant band can pull a mark far out, and the centre too.", "Densities of states are of both spins, and are converged to about 5%, except beside narrow peaks and in dips. Those at the Fermi level are averaged over about 0.1 eV, so beside a steep edge they take in its tail.", "The rest of the states lies in shells that aren't named, such as most elements' outer s, or in no orbital, as between the atoms. Most metals' empty p shells aren't projected on, so their neighbours' counts and shares take in part of that weight.", "These states are calculated without spin–orbit coupling, which would split Sn 5p.", "The remaining notes are on the crystal's structure and ground state.", "r²SCAN puts the magnetic metals Cr, Fe and Co too low in energy beside many of their compounds, so one that has been made can seem unstable, most of all where that element is among its competing phases. r²SCAN puts grey tin, the reference for Sn, about 0.1 eV per atom too far below white tin, the metal (against the real difference in Mehl et al., arXiv:2010.07168). So a metal's formation energy can be about 0.1 eV too high for each Sn atom, as our fit to measured intermetallics also finds, with a wide scatter. That changes its energy above the hull only where elemental Sn is a competing phase."], "values": {"filled_shells": {"Co 3d": {"electrons_per_atom": 8.0, "centre_eV": -1.44, "lower_mark_eV": -3.2, "upper_mark_eV": -0.4}, "Sn 5s": {"electrons_per_atom": 1.4, "centre_eV": -7.37, "lower_mark_eV": -10.3, "upper_mark_eV": -3.4}, "Sn 5p": {"electrons_per_atom": 2.6, "centre_eV": -3.41, "lower_mark_eV": -8.2, "upper_mark_eV": -1.1}, "Ge 4s": {"electrons_per_atom": 1.5, "centre_eV": -8.96, "lower_mark_eV": -11.2, "upper_mark_eV": -4.8}, "Ge 4p": {"electrons_per_atom": 2.9, "centre_eV": -3.63, "lower_mark_eV": -7.3, "upper_mark_eV": -1.4}}, "states_at_the_fermi_level_per_eV_per_atom": 0.63, "mean_states_per_eV_per_atom_in_ranges_from_the_fermi_level": {"−1.5 to 0 eV": 1.65, "−0.3 to 0 eV": 0.84, "0 to 0.3 eV": 0.46, "0 to 1.5 eV": 0.42}, "shares_at_the_fermi_level_percent": {"Co 3d": 75, "Sn 5p": 10, "Ge 4p": 8, "Ge 4s": 2, "Sn 5s": 1, "the rest": 4}, "states_at_the_fermi_level_per_eV_per_atom_of_its_element": {"Co 3d": 0.94, "Sn 5s": 0.037, "Sn 5p": 0.24, "Ge 4s": 0.039, "Ge 4p": 0.2}}, "structure": {"cell": {"a": 6.924, "b": 6.291, "c": 5.351, "beta": 90.16}, "sites": [["Co", "4e", 0.0904, 0.2119, 0.0047], ["Co", "4e", 0.3279, 0.7242, 0.4915], ["Sn", "4e", 0.3805, 0.0979, 0.278], ["Ge", "4e", 0.1183, 0.5525, 0.2041]], "relaxed_in": "r²SCAN", "starting_structure": "a calculated one from the Alexandria database"}, "ground_state": {"method": "r²SCAN", "program": "our DFT code", "energy_above_hull_meV_per_atom": 98, "magnetic_order": "none"}, "notes_on_the_results": {"notes": ["Within 1.5 eV of the Fermi level the density of states, per eV and atom and averaged over about 0.1 eV, is highest (2.35) at −0.65 eV. It stays above half of that from −2.38 to −0.33 eV, which reaches beyond those 1.5 eV. Within 1.5 eV of the Fermi level it is lowest (0.25) at +0.50 eV."]}, "run_times": {"this_property": ["Our DFT code, r²SCAN single point with density of states (16 atoms, 210 k-points, 1,320-point k-mesh for the density of states): 90 s on 16 vCPUs (AMD EPYC)."]}}